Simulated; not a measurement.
{"formula": "Zr2RuPtBi2", "space_group": "I-42d", "property": "refractive index and optical absorption", "method": {"name": "r²SCAN by independent particles, moved to HSE06's gap, without excitons, local fields, phonons or spin–orbit coupling", "program": "dft", "known_error": "In our tests on 54 crystals with direct gaps over 1.2 eV, it missed the refractive index measured below the gap by 3% on average, while Abbe numbers were about a quarter too high, and absorption near the edge was often only half the measured."}, "notes": ["The onsets share the error of HSE06's gap. In our tests on 13 compounds of Ru, Rh or Os without moments, to which it gave under 2.3 eV, HSE06's gap was always wider than the measured one, by 0.35 eV on average."], "caution": "Some of these results are doubtful; see the notes after them.", "structure": {"cell": {"a": 6.461, "c": 12.878}, "sites": [["Zr", "8d", 0.2462, 0.25, 0.125], ["Ru", "4a", 0, 0, 0], ["Pt", "4b", 0, 0, 0.5], ["Bi", "8d", 0.7591, 0.25, 0.125]], "relaxed_in": "r²SCAN", "starting_structure": "a calculated one from the Open Quantum Materials Database"}, "values": {"refractive_index_at_long_wavelengths": 4.19, "electronic_permittivity": 17.6, "refractive_index_at_589_nm": 5.64, "refractive_index_at_589_nm_by_polarisation": {"across c": 5.56, "along c": 5.79}, "birefringence_at_long_wavelengths": 0.002, "birefringence_at_589_nm": 0.231, "abbe_number": null, "onset_of_direct_absorption_at_1_per_μm_eV": 1.23, "onset_above_band_gap_eV": 0.05, "onset_of_direct_absorption_at_10_per_μm_eV": 1.91, "direct_absorption_at_589_nm_per_μm": 22, "efficiency_of_an_ideal_solar_cell_0.5_μm_thick_by_direct_absorption_percent": 31.3}, "ground_state": {"method": "r²SCAN", "program": "dft", "energy_above_hull_meV_per_atom": 0, "magnetic_order": "none"}, "notes_on_the_results": {"notes": ["Every transition is moved up by 0.31 eV, which makes the least direct gap 1.18 eV, as in HSE06. That is also its band gap.", "The transition across r²SCAN's least direct gap, at Γ, is allowed: its Kane energy 2|p|²/m is 4.15 eV, as a mean over polarisations (4.2 across c and 4.0 along c). That is summed over the 3 transitions within about 0.03 eV of the lowest.", "The polarisations' onsets lie close together: their spread, from where one reaches 1 per μm to where all do, is 0.01 eV.", "Up to 8 eV, the mean ε₂, smoothed, has a peak of 27 at 3.1 eV.", "Light of 589 nm lies above the direct gap, so the index there is the real part of a complex one, which we haven't tested and which can change fast with the wavelength. The mean index rises by 0.0530 from 656 to 486 nm, for an Abbe number of 87.4, which doesn't count, since the crystal absorbs at or near those wavelengths.", "Sunlight (AM1.5G) offers 40.8 mA/cm² above the band gap of 1.18 eV, of which a film 500 nm thick on a mirror, with no reflection at its front, absorbs 38.3. With only the radiative loss of a perfect absorber with that gap, a film's efficiency would be 31.3%.", "Spin–orbit coupling, which is left out, narrows the least direct gap by 0.09 eV, and may move the onsets by as much.", "The remaining notes are on the crystal's structure and ground state.", "Spin–orbit coupling narrows the gap in r²SCAN little, if at all. In our tests on such compounds of Pb, Bi or Po, that gap was typically 20 to 30% narrower than HSE06's, which may itself be too wide."]}, "run_times": {"this_property": ["HSE06 single point with band energies (12 atoms, 75 k-points, bands at 4 k-points): 71 s on 16 vCPUs (AMD EPYC).", "r²SCAN single point with independent-particle optics, 2 runs (12 atoms, 147 k-points): 39 s (1 k-point for the optics, 58 empty bands) and 9.7 min (91 empty bands) on 4 vCPUs (AMD EPYC).", "Together these used 60 vCPU-minutes."]}}